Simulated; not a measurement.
{"formula": "TlCrTe2", "space_group": "P-3m1", "property": "phonon-limited electrical resistivity", "method": {"name": "Harmonic phonons and their coupling to each spin's electrons by linear response in PBEsol, without spin–orbit coupling, and then the Boltzmann equation with the spins held in the ground state's order, whose result our own script scales to the converged plasma energies", "program": "dft", "known_error": "It leaves out magnons and disorder of the spins, and in our tests it gave 0.24 to 0.79 times the measured resistivities of seven magnets that are ordered at 300 K, and Fe's current a polarisation of 21%, against 77% measured in a film (arXiv:2412.20531)."}, "notes": ["The mesh of phonons stands for a supercell 12 Å wide.", "The resistivity that is given without an axis is the inverse of the conductivity's mean over directions, any mean free path is a mean too, and each plasma energy a root mean square.", "Magnons and disorder of the spins are left out. They add to the resistivity and mix the two spins' currents, the more so the nearer the ordering temperature is, which isn't calculated here. Spin–orbit coupling, which mixes the spins, is left out too, and may matter with Tl.", "A magnet's phonons are interpolated plainly, with no correction from the mesh for the Fermi surface, which can put λ a fifth or more off.", "These numbers are for spins that are held in order, which can itself make directions differ. If the real crystal orders only below 300 K, or not at all, then at 300 K its current isn't polarised, and any disordered moments may scatter more than the phonons do.", "It's in PBEsol since we don't run r²SCAN's linear response on magnets.", "The remaining notes are on the crystal's structure and ground state.", "r²SCAN+rVV10 can give a metal moments that are too large, or that the real one lacks, and can choose the wrong order."], "caution": "Some of these results are doubtful; see the notes after them.", "values": {"resistivity_300K_microohm_cm": 150, "resistivity_by_axis_300K_microohm_cm": {"a": 120, "c": 320}, "current_weighted_mean_free_path_300K_nm": 4.5, "size_of_the_currents_spin_polarisation_percent": 0, "carriers_by_spin": {"each": {"plasma_energy_eV": 1.3, "states_at_fermi_level_per_eV_per_atom": 0.13, "electron_phonon_coupling_lambda": 0.39, "transport_electron_phonon_coupling": 0.41}}}, "structure": {"cell": {"a": 4.078, "c": 7.891}, "sites": [["Tl", "1a", 0, 0, 0], ["Cr", "1b", 0, 0, 0.5], ["Te", "2d", "1/3", "2/3", 0.3153]], "relaxed_in": "r²SCAN+rVV10", "starting_structure": "a calculated one from the Materials Project"}, "ground_state": {"method": "r²SCAN+rVV10", "program": "dft", "energy_above_hull_meV_per_atom": 0, "magnetic_order": "antiferromagnetic", "kind_of_order_is_decided_in_this_method": false}, "notes_on_the_results": {"notes": ["The values aren't for the structure given, but for the one to which it relaxes again in PBEsol without dispersion forces, where its volume is 4.0% smaller. The moments within its atoms' spheres are 10% below the ground state's.", "The two spins conduct alike along every direction, so the current isn't polarised.", "Any mean free path isn't scaled to the converged plasma energies, and its convergence wasn't checked. With an eighth of the points on the mesh for the Fermi surface, the resistivity differs by up to 20%. For any spin that carries much of the current, the full mesh's density of states is within 3% of the converged one. The phonons' own mesh wasn't refined. The phonons were calculated directly at none of the wavevectors that would double the magnetic cell, so an instability there could be missed.", "The remaining notes are on the crystal's structure and ground state.", "The magnetic order is undecided, since the lowest states are too close to rank with confidence."]}, "run_times": {"this_property": ["PBEsol single point (16 atoms, 36 k-points, spin-polarised): 17 s on 4 vCPUs (Intel Xeon).", "PBEsol relaxation, 2 runs (16 atoms, spin-polarised): 13 s (144 k-points, 6 steps) and 13 s (288 k-points, 3 steps) on 16 vCPUs (AMD EPYC).", "PBEsol DFPT electron–phonon coupling with its ground state and Boltzmann resistivity (16 atoms, 243 k-points, 9-point q-mesh, 4,608-point fine k- and q-mesh, spin-polarised): 7.8 h on 60 vCPUs (Intel Xeon).", "Together these used 468 vCPU-hours."]}}